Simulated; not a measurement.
{"formula": "SrIr2GaSi", "space_group": "P4/nmm", "property": "surface energy and work function", "of": {"face": "(0 0 1)", "terminations": ["Si, with 2 Ir at 1.22 Å beneath it as cut", "Sr, with Ir at 1.11 Å beneath it as cut"]}, "method": {"name": "r²SCAN on a slab", "program": "dft", "known_error": "In our r²SCAN tests, work functions were 0.2 eV too low on average and up to 0.7 (37 faces of 16 crystals), and five elements' mean surface energies within 21% of measurement; compounds' are untested."}, "notes": ["The surface stress is rough: in our test on one face of a metal, it went from 0.8 to 1.9 N/m with the mesh and the thickness.", "The cut breaks 22.6 Sr–Ir (3.31 Å), 22.6 Sr–Si (3.26 Å) and 5.7 Ir–Si (2.44 Å) bonds per nm², for the two new faces together.", "The slab's two sides differ, so its energy and stress are their means, and any pair of numbers is in the order of the terminations.", "The slab is bare and stoichiometric. A learned potential (PET-OMat) chose its cut and starting positions, from which r²SCAN relaxed it, with its middle held. A reconstruction may have been missed, and no other thickness was tried.", "The values leave out spin–orbit coupling."], "values": {"mean_surface_energy_J_per_m2": 1.35, "work_function_eV": [5.0, 2.24], "mean_tensile_surface_stress_averaged_over_directions_N_per_m": 1.5, "outer_atoms_move_out_from_slab_middle_A": [{"Si": -0.13}, {"Sr": 0.05}]}, "structure": {"origin_choice": 2, "cell": {"a": 4.204, "c": 10.223}, "sites": [["Sr", "2c", 0.25, 0.25, 0.2497], ["Ir", "2a", 0.75, 0.25, 0], ["Ir", "2c", 0.25, 0.25, 0.6422], ["Ga", "2b", 0.75, 0.25, 0.5], ["Si", "2c", 0.25, 0.25, 0.8804]], "relaxed_in": "r²SCAN", "starting_structure": "a calculated one from the Open Quantum Materials Database", "slab": {"atoms": 20, "thickness_A": 20.4, "surface_cell": {"a": 4.2, "b": 4.2, "gamma": 90.0}}}, "ground_state": {"method": "r²SCAN", "program": "dft", "energy_above_hull_meV_per_atom": 4, "magnetic_order": "none"}, "notes_on_the_results": {"notes": ["Another cut of this face gives 1.46 J/m², as the mean of its two sides."]}, "run_times": {"this_property": ["The learned potential PET-OMat, first guess at the structure, which DFT may not use (10 atoms): 11 s on 4 vCPUs (Intel Xeon).", "The learned potential PET-OMat, screening and relaxations of candidate slabs, 3 runs (at most 112 atoms): from 34 s (1 face) to 4.4 min (13 faces) on 16 vCPUs, summing to 5.8 min.", "r²SCAN relaxation in a fixed cell (40 atoms, 28 k-points, cell with vacuum, 5 steps): 49 s on 16 vCPUs (AMD EPYC).", "r²SCAN single point (40 atoms, 50 k-points, cell with vacuum): 4 s on one H100 GPU.", "r²SCAN single point, 4 runs: from 17 s (10 atoms, 1,183 k-points) to 2.1 min (10 atoms, 1,300 k-points) on 4 vCPUs, summing to 4.3 min.", "r²SCAN relaxation in a fixed cell, 3 runs (cell with vacuum): from 18 s (20 atoms, 81 k-points, 4 steps) to 53 s (40 atoms, 49 k-points, 6 steps) on 16 vCPUs (AMD EPYC), summing to 1.8 min.", "r²SCAN single point, 3 runs (cell with vacuum): from 38 s (30 atoms, 78 k-points) to 45 s (40 atoms, 100 k-points) on 16 vCPUs, summing to 2.1 min.", "Together these used 3.1 vCPU-hours and 4 s of an H100.", "These runs were for 4 cuts of its faces together."]}}